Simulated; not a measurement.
{"formula": "ZnZr6N4", "space_group": "Cmcm", "property": "relaxed structure and formation energy", "method": {"name": "r²SCAN", "program": "dft", "known_error": "On compounds other than oxides and halides in our tests, it missed measured formation enthalpies by 0.06 eV per atom and volumes by 1.6% on average. Its competing phases and elements may have used any of our builds. Put on one zero, their energies agreed within 0.13 meV per atom in nine of ten, but about one magnetic run in fifty ended in another state."}, "notes": ["A learned potential took the relaxation's first steps, and DFT finished it. No distortion of lower symmetry was looked for, except any that an order of spins or orbitals brings, so the crystal may be unstable against one.", "The hull is built from a list of measured and predicted phases of these elements, in the same method. Most of those were relaxed by a learned potential and then loosely by DFT, which in a few left the potential's cell as it was.", "In our tests the cohesive energies of 22 transition metals missed by 0.4 eV per atom on average, and a compound carries its elements' errors in proportion.", "The states at the Fermi level are averaged over about 0.1 eV.", "A label such as Zr1 counts that element's sites, in the structure's order.", "The formation energy is relative to hcp Zn, ω-Zr (lower in r²SCAN than its usual form) and N₂ molecules.", "Our list of phases has no other structure of this formula, so none was compared."], "values": {"formation_energy_eV_per_atom": -1.507, "energy_above_hull_meV_per_atom": 18, "cohesive_energy_eV_per_atom": 6.49, "band_gap_eV": 0.0, "states_at_fermi_level_per_eV_per_atom": 0.34, "unenhanced_sommerfeld_coefficient_mJ_per_K2_per_mol_of_atoms": 0.81, "density_g_per_cm3": 7.07, "volume_Å3_per_atom": 14.28, "magnetic_order": "none", "dimensions_of_bonding": 3, "is_polar": false, "nearest_neighbours_Å": {"Zr–N": 2.2, "Zn–Zr": 2.69}, "neighbours": {"Zn": "8 Zr (2 at 2.69, 4 at 2.74 and 2 at 3.20 Å)", "Zr1": "6 N (2 at 2.31 and 4 at 2.35 Å) and 12 Zr at 3.08 to 3.36 Å [ZrN₆ octahedron]", "Zr2": "2 N at 2.30 Å (149° apart), 2 Zn at 2.69 Å and 10 Zr (4 at 3.15, 2 at 3.32 and 4 at 3.45 Å) [1 more Zn at 3.40 Å]", "Zr3": "5 N (1 at 2.24, 2 at 2.29 and 2 at 2.37 Å), 12 Zr at 3.11 to 3.45 Å and 1 Zn at 3.20 Å", "Zr4": "3 N (1 at 2.20 and 2 at 2.25 Å), 2 Zn at 2.74 Å and 10 Zr at 3.08 to 3.44 Å", "N1": "6 Zr at 2.25 to 2.31 Å", "N2": "6 Zr at 2.20 to 2.37 Å"}, "shortest_distances_of_other_pairs_Å": {"Zn–Zn": 3.32}, "lowest_mixture_of_other_formulas": [{"formula": "ZrN", "space_group": "P6_3/mmc", "share_of_atoms": 0.545, "formation_energy_eV_per_atom": -1.953, "structure_is_from": "our own calculations"}, {"formula": "Zr3ZnN", "space_group": "Cmcm", "share_of_atoms": 0.455, "formation_energy_eV_per_atom": -1.012, "structure_is_from": "the Materials Project"}], "energy_above_that_mixture_meV_per_atom": 18}, "structure": {"cell": {"a": 3.319, "b": 11.044, "c": 17.141}, "sites": [["Zn", "4c", 0, 0.1588, 0.25], ["Zr", "4a", 0, 0, 0], ["Zr", "4c", 0, 0.8509, 0.25], ["Zr", "8f", 0, 0.2774, 0.0799], ["Zr", "8f", 0, 0.4631, 0.6497], ["N", "8f", 0, 0.0937, 0.6206], ["N", "8f", 0, 0.3617, 0.539]], "relaxed_in": "r²SCAN", "before_relaxation": {"source": "a calculated one from the Alexandria database", "space_group": "Cmcm", "cell": {"a": 3.33, "b": 11.127, "c": 17.273}, "sites": [["Zn", "4c", 0, 0.1586, 0.25], ["Zr", "4a", 0, 0, 0], ["Zr", "4c", 0, 0.8519, 0.25], ["Zr", "8f", 0, 0.2771, 0.0792], ["Zr", "8f", 0, 0.4632, 0.6495], ["N", "8f", 0, 0.0942, 0.6213], ["N", "8f", 0, 0.3617, 0.539]]}}, "notes_on_the_results": {"notes": ["Through its 2 to 6 N, each Zr shares edges with 0 to 12 Zr, and corners with 6 to 10 Zr (Zr–N–Zr 88 to 179°). That count leaves out Zn.", "The ZrN in the mixture lies 16 meV per atom below a measured form, which is in space group Fm-3m (COD 1538058).", "The relaxed crystal is itself among the listed phases, one from Alexandria.", "No lower state came from starting with parallel spins."]}, "run_times": {"relaxation_and_ground_state": ["The learned potential PET-MAD, first guess at the structure, which DFT may not use (22 atoms): 11 s on 4 vCPUs (AMD EPYC).", "r²SCAN single point, 5 runs (22 atoms): from 27 s (96 k-points, light settings) to 98 s (300 k-points) on 4 vCPUs (Intel Xeon), summing to 4.4 min.", "r²SCAN relaxation, 2 runs (22 atoms): 20 s (160 k-points, 6 steps) and 20 s (300 k-points, 4 steps) on 16 vCPUs (AMD EPYC).", "r²SCAN single point with band energies (22 atoms, 160 k-points, bands at 143 k-points): 24 s on 16 vCPUs (AMD EPYC).", "Together these used 36 vCPU-minutes."]}}